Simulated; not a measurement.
{"material": "amorphous SiO₂/largely crystalline HfO₂ with an oxide layer of 75% Sm and 25% Al", "family": "dipole layers between amorphous silica and largely crystalline hafnia", "design": {"dopant": "Sm", "codopant": "Al", "share": 25}, "added_cations_1e14_per_cm2": {"Al": 1.81, "Sm": 5.44}, "method": "Learned potentials made this structure. NEP89 quenched the two films, and PET-MAD relaxed them, and then, with every mass set to 25 u, melted the middle of the stack at 5000 K, held it at 3200 K for 4.5 ps, cooled it to 1400 K in 9 ps and then to 100 K, and relaxed it. r²SCAN in our DFT code at 500 eV (PAW, Γ point, dipole correction) then relaxed it for up to 12 steps, towards 0.12 eV/Å. Atoms tagged 0 stayed where the potentials put them, and those tagged 2 moved as one body. The undoped stacks' and crystalline oxides' values were calculated beforehand in our DFT code, with the same PAW files. A threshold shift is the vacuum step of a blank, which is the same stack with a layer of HfO₂, less this stack's. The learned potential is poor for open 4f shells, so it melted Y in place of Sm, and only the DFT relaxation tells the two apart. There Sm is trivalent, with its 4f electrons held in the core, so their levels are left out of the gap.", "check_against_measurements": "This method missed its check: for six elements, differences between mean shifts were 0.32 V off, where 0.25 was allowed and predicting no change gives 0.44. That supports a large change's direction, and not its size. The other quantities are unchecked. Measured with Al alone, in other stacks: +40 mV for each 10¹⁴/cm² (Suarez-Segovia et al., IEEE Electron Device Letters), and +0.12 V for 0.56 nm of its oxide (Zheng et al., IEEE Transactions on Electron Devices, 2022). No measured shift was compared for Sm.", "limits": "There is no silicon channel, gate metal or fixed charge, and the layer was put at the interface by hand. The potentials have no explicit long-range electrostatics. PET-MAD's energies favour large dipoles more than r²SCAN's do, so it probably exaggerates differences between layers. The slab's free faces can set its gap. The melt's height is fixed by an assumed volume for each oxide, which the added thickness mostly repeats.", "note": "This is one small glass. Its step scatters from glass to glass by 0.6 to 1.2 V, depending on the layer, so only the mean of many is a prediction. A state's shares are as our DFT code divides it among the atoms, and another division would give other shares.", "caution": "Some of these results are doubtful; see the notes after them.", "zero_of_the_shifts": "The blank only adds HfO₂ to HfO₂, which should shift nothing, yet its vacuum step lies 0.26 ± 0.05 V from that of the stack with no layer, for an unknown cause. So the zero of these shifts is unsure by about that much, and those from the blank were mostly more negative than the measured ones.", "threshold_shift_of_all_cells_V": {"mean": -0.41, "standard_error": 0.08, "cells": 128, "mean_from_the_stack_with_no_layer": -0.145}, "r2SCAN": {"vacuum_step_hafnia_less_silica_eV": -1.251, "slab_gap_eV": 4.185, "highest_filled_state_shares": {"Si": 0.0, "O": 0.95, "Hf": 0.05, "Sm": 0.01, "Al": 0.0}, "lowest_empty_state_shares": {"Si": 0.03, "O": 0.47, "Hf": 0.07, "Sm": 0.42, "Al": 0.0}, "threshold_shift_V": 0.4, "largest_force_left_eV_per_angstrom": 0.089, "dopants": {"Al": {"effective_coordination_number": 4.42, "oxygen_bond_angstrom": 1.8, "share_of_its_oxygens_on_Si": 0.44, "share_of_its_oxygens_on_Hf": 0.56}, "Sm": {"effective_coordination_number": 5.21, "oxygen_bond_angstrom": 2.331, "share_of_its_oxygens_on_Si": 0.44, "share_of_its_oxygens_on_Hf": 0.72}}, "Si_O_Si_bridges": 38, "oxygens_on_one_Si": 20, "O_O_bonds": 0}, "structure_from_the_learned_potentials": {"cell_angstrom": [10.5, 10.5, 29.0], "elements": "Si O Si O O O O O O Si O O O O Si Si O Si O Si O O O O Si O Si Si O O Si O O Si Si Si O O O Si O Si O O O Si Si Si Si O O O O O O O O O O O Si Si O O Si O O Si O O O O O O O Hf Hf O O Hf O O O Hf O O Hf O Hf O O Hf O Hf O O Hf Hf O O Hf O O Hf O O O O Hf Hf Hf O O O O O Hf O Hf O O O O O O O O Hf Hf O O O Hf Hf Hf O O O O O O Hf Hf O Sm Al O Sm Sm O O O O Sm O O O O O Sm O O Sm Al", "tags": "00010100001101010001111001111001111101100101001000011001000111011110001111212111112121212121211111221211212122221112212222211211122122121222122211111111111111111111", "positions_angstrom": [[9.522, 5.212, 6.47], [1.116, 10.161, 7.681], [8.882, 2.516, 6.464], [9.174, 5.777, 15.746], [2.77, 6.05, 5.638], [3.115, 3.258, 17.785], [8.828, 3.955, 5.687], [6.67, 3.954, 9.036], [2.35, 8.626, 5.756], [1.227, 9.735, 6.091], [5.008, 3.263, 13.855], [0.114, 5.572, 11.727], [7.623, 1.512, 6.196], [4.121, 8.338, 10.046], [9.323, 7.994, 6.41], [3.416, 4.597, 9.211], [2.025, 3.406, 5.376], [4.542, 7.228, 8.921], [2.175, 1.933, 7.426], [3.534, 9.799, 10.374], [8.668, 1.185, 10.698], [0.957, 1.412, 9.93], [1.626, 5.752, 16.196], [5.944, 7.46, 8.102], [6.15, 8.318, 6.722], [2.86, 2.023, 11.725], [9.189, 8.95, 14.898], [10.04, 7.894, 9.505], [3.118, 0.246, 9.153], [8.635, 5.38, 7.838], [1.447, 2.0, 5.969], [7.155, 9.636, 10.596], [5.863, 2.315, 11.031], [5.428, 4.608, 14.744], [9.068, 5.7, 11.213], [1.559, 1.113, 11.448], [1.71, 0.561, 5.248], [4.15, 3.189, 9.429], [6.027, 8.266, 12.497], [3.375, 7.465, 6.206], [9.518, 6.581, 5.628], [3.428, 10.286, 15.292], [7.717, 8.217, 6.302], [4.523, 5.756, 9.512], [3.365, 7.484, 7.832], [2.111, 4.739, 6.352], [1.463, 6.195, 11.062], [8.258, 4.146, 8.813], [6.875, 0.624, 7.363], [3.033, 4.495, 7.647], [9.944, 7.774, 7.916], [5.963, 5.884, 14.002], [0.449, 1.144, 12.599], [5.924, 9.937, 6.815], [8.842, 2.826, 8.061], [9.739, 9.421, 9.956], [4.935, 7.755, 5.751], [0.576, 4.932, 6.85], [10.242, 9.147, 5.722], [0.998, 7.383, 10.008], [8.409, 10.365, 9.833], [5.704, 2.712, 9.469], [5.98, 1.523, 8.355], [8.928, 6.971, 10.21], [6.208, 9.719, 11.907], [8.86, 4.35, 10.304], [7.972, 8.181, 14.252], [1.67, 0.915, 8.578], [10.326, 1.927, 6.092], [8.086, 10.448, 8.208], [2.196, 4.991, 10.213], [2.179, 9.979, 11.374], [8.65, 2.445, 15.402], [4.808, 0.104, 16.078], [1.543, 4.432, 23.747], [1.513, 4.636, 18.131], [8.548, 5.877, 22.217], [10.323, 5.96, 18.196], [8.665, 6.242, 20.132], [4.638, 1.763, 12.54], [4.506, 7.864, 17.809], [1.421, 0.818, 20.038], [6.792, 2.041, 21.741], [10.233, 2.135, 19.468], [1.537, 1.989, 23.685], [4.982, 3.451, 19.701], [3.292, 3.284, 23.324], [1.502, 6.215, 20.031], [6.793, 3.291, 23.328], [3.562, 0.386, 13.792], [5.046, 9.683, 23.744], [3.222, 2.131, 19.527], [10.29, 7.284, 21.726], [3.314, 7.156, 19.61], [7.088, 8.614, 18.954], [1.774, 8.099, 17.307], [0.009, 6.962, 16.412], [1.625, 9.878, 18.382], [6.796, 10.011, 21.931], [8.549, 9.689, 23.742], [8.684, 9.768, 18.444], [3.296, 4.755, 21.932], [5.939, 2.377, 17.716], [6.86, 6.766, 19.524], [10.293, 10.01, 21.92], [9.267, 0.032, 14.53], [3.291, 2.034, 21.736], [8.044, 5.908, 12.39], [5.046, 0.626, 22.222], [10.296, 8.538, 23.31], [1.544, 0.623, 22.209], [10.285, 2.038, 21.73], [2.907, 9.024, 19.602], [6.369, 3.898, 15.894], [6.661, 5.364, 18.108], [8.544, 1.996, 23.693], [5.046, 5.874, 22.22], [3.307, 8.592, 15.037], [3.298, 8.536, 23.314], [6.806, 7.289, 21.735], [3.3, 7.283, 21.731], [3.298, 10.007, 21.923], [5.04, 4.435, 23.752], [8.459, 3.145, 19.155], [10.297, 8.642, 19.157], [1.546, 7.241, 23.679], [5.177, 0.809, 20.031], [6.652, 2.263, 19.624], [3.299, 7.005, 16.425], [8.556, 7.245, 23.692], [6.795, 4.762, 21.938], [3.214, 0.628, 18.215], [8.544, 0.63, 22.215], [1.545, 5.869, 22.213], [4.97, 4.217, 17.662], [5.039, 1.992, 23.698], [8.553, 0.692, 20.003], [5.051, 7.242, 23.69], [8.546, 4.44, 23.749], [10.295, 4.756, 21.928], [7.262, 0.248, 17.433], [6.801, 8.539, 23.32], [10.292, 3.285, 23.32], [1.547, 9.683, 23.734], [8.771, 1.415, 12.76], [10.314, 6.965, 19.795], [0.118, 3.215, 17.433], [8.475, 4.265, 16.976], [1.903, 8.685, 13.283], [6.564, 0.491, 12.96], [5.043, 6.291, 20.173], [1.412, 3.355, 19.726], [4.736, 10.361, 11.356], [6.628, 1.527, 15.808], [9.248, 8.774, 16.568], [3.327, 5.688, 18.163], [4.295, 5.198, 15.816], [2.291, 6.944, 12.221], [1.96, 0.196, 15.93], [5.162, 9.953, 18.202], [10.318, 0.618, 17.945], [0.15, 8.208, 14.552], [0.073, 1.506, 15.934], [7.044, 7.04, 13.28]]}, "structure_after_r2SCAN": {"cell_angstrom": [10.5, 10.5, 29.0], "elements": "Si O Si O O O O O O Si O O O O Si Si O Si O Si O O O O Si O Si Si O O Si O O Si Si Si O O O Si O Si O O O Si Si Si Si O O O O O O O O O O O Si Si O O Si O O Si O O O O O O O Hf Hf O O Hf O O O Hf O O Hf O Hf O O Hf O Hf O O Hf Hf O O Hf O O Hf O O O O Hf Hf Hf O O O O O Hf O Hf O O O O O O O O Hf Hf O O O Hf Hf Hf O O O O O O Hf Hf O Sm Al O Sm Sm O O O O Sm O O O O O Sm O O Sm Al", "tags": "00010100001101010001111001111001111101100101001000011001000111011110001111212111112121212121211111221211212122221112212222211211122122121222122211111111111111111111", "positions_angstrom": [[9.522, 5.212, 6.47], [1.116, 10.161, 7.681], [8.882, 2.516, 6.464], [9.367, 5.515, 15.47], [2.77, 6.05, 5.638], [3.32, 2.878, 17.596], [8.828, 3.955, 5.687], [6.67, 3.954, 9.036], [2.35, 8.626, 5.756], [1.227, 9.735, 6.091], [5.071, 3.11, 13.682], [0.119, 5.55, 11.722], [7.623, 1.512, 6.196], [4.124, 8.317, 10.036], [9.323, 7.994, 6.41], [3.418, 4.566, 9.202], [2.025, 3.406, 5.376], [4.542, 7.228, 8.921], [2.175, 1.933, 7.426], [3.581, 9.796, 10.293], [8.719, 1.212, 10.595], [0.983, 1.384, 9.953], [1.821, 5.406, 15.971], [5.944, 7.46, 8.102], [6.15, 8.318, 6.722], [2.879, 1.953, 11.74], [9.224, 8.659, 14.828], [10.07, 7.874, 9.504], [3.152, 0.255, 9.094], [8.635, 5.38, 7.838], [1.447, 2.0, 5.969], [7.269, 9.583, 10.609], [5.917, 2.254, 11.002], [5.559, 4.371, 14.598], [9.082, 5.672, 11.193], [1.607, 1.023, 11.444], [1.71, 0.561, 5.248], [4.171, 3.174, 9.44], [6.027, 8.174, 12.424], [3.375, 7.465, 6.206], [9.518, 6.581, 5.628], [3.652, 9.908, 15.119], [7.717, 8.217, 6.302], [4.484, 5.757, 9.518], [3.365, 7.484, 7.832], [2.111, 4.739, 6.352], [1.478, 6.089, 11.011], [8.258, 4.146, 8.813], [6.875, 0.624, 7.363], [3.033, 4.495, 7.647], [9.944, 7.774, 7.916], [5.934, 5.75, 13.933], [0.55, 0.952, 12.653], [5.924, 9.937, 6.815], [8.842, 2.826, 8.061], [9.804, 9.412, 9.947], [4.935, 7.755, 5.751], [0.576, 4.932, 6.85], [10.242, 9.147, 5.722], [1.02, 7.333, 10.009], [8.471, 10.358, 9.806], [5.725, 2.7, 9.466], [5.98, 1.523, 8.355], [8.954, 6.966, 10.22], [6.253, 9.627, 11.857], [8.899, 4.331, 10.28], [7.93, 7.964, 14.26], [1.67, 0.915, 8.578], [10.326, 1.927, 6.092], [8.086, 10.448, 8.208], [2.135, 4.871, 10.143], [2.235, 9.93, 11.281], [8.903, 2.269, 15.019], [5.03, -0.28, 15.878], [1.758, 4.022, 23.534], [1.712, 4.266, 17.947], [8.763, 5.467, 22.004], [10.509, 5.604, 17.957], [8.881, 5.831, 19.914], [4.686, 1.628, 12.457], [4.756, 7.386, 17.589], [1.645, 0.411, 19.833], [7.006, 1.631, 21.528], [10.453, 1.747, 19.272], [1.751, 1.578, 23.471], [5.198, 3.079, 19.495], [3.506, 2.874, 23.11], [1.691, 5.817, 19.81], [7.008, 2.881, 23.114], [3.68, 0.113, 13.659], [5.261, 9.272, 23.53], [3.436, 1.745, 19.329], [10.504, 6.874, 21.513], [3.522, 6.758, 19.398], [7.349, 8.218, 18.794], [2.005, 7.716, 17.114], [0.223, 6.62, 16.186], [1.852, 9.508, 18.163], [7.011, 9.601, 21.717], [8.763, 9.279, 23.528], [8.928, 9.386, 18.291], [3.511, 4.345, 21.718], [6.232, 2.051, 17.5], [7.071, 6.377, 19.339], [10.507, 9.6, 21.707], [9.223, -0.238, 14.519], [3.505, 1.624, 21.523], [8.018, 5.824, 12.335], [5.261, 0.216, 22.008], [10.51, 8.128, 23.096], [1.758, 0.212, 21.996], [10.499, 1.628, 21.517], [3.215, 8.651, 19.327], [6.559, 3.6, 15.642], [6.848, 4.993, 17.923], [8.759, 1.586, 23.48], [5.261, 5.463, 22.007], [3.547, 8.236, 14.841], [3.512, 8.126, 23.101], [7.021, 6.879, 21.522], [3.514, 6.872, 21.518], [3.512, 9.597, 21.71], [5.255, 4.024, 23.538], [8.693, 2.77, 19.018], [10.55, 8.259, 18.978], [1.76, 6.831, 23.466], [5.379, 0.459, 19.84], [6.878, 1.9, 19.424], [3.513, 6.631, 16.21], [8.77, 6.835, 23.479], [7.01, 4.352, 21.725], [3.413, 0.286, 17.992], [8.758, 0.22, 22.002], [1.76, 5.458, 22.0], [5.177, 3.836, 17.476], [5.253, 1.581, 23.484], [8.787, 0.308, 19.816], [5.266, 6.832, 23.477], [8.76, 4.029, 23.535], [10.509, 4.346, 21.714], [7.528, -0.12, 17.264], [7.016, 8.129, 23.106], [10.506, 2.875, 23.106], [1.761, 9.272, 23.521], [8.831, 1.403, 12.742], [10.515, 6.576, 19.582], [0.329, 2.849, 17.24], [8.678, 3.96, 16.765], [1.984, 8.532, 13.164], [6.59, 0.366, 12.946], [5.247, 5.904, 19.968], [1.619, 2.972, 19.534], [4.83, 10.315, 11.228], [6.901, 1.092, 15.545], [9.422, 8.392, 16.459], [3.5, 5.298, 17.975], [4.423, 4.801, 15.703], [2.421, 6.724, 12.133], [2.172, -0.275, 15.773], [5.392, 9.516, 18.032], [10.55, 0.242, 17.735], [0.165, 7.969, 14.357], [0.346, 1.19, 15.652], [6.998, 6.919, 13.219]]}, "notes_on_the_results": {"known_limit": "Where our DFT code holds a lanthanide's 4f shell in the core, it uses pslibrary's PAW files with an added f projector. That projector was set by agreement with VASP, so a repeat in VASP isn't wholly independent. "}, "run_times": ["melt and quench of 2 cells with the learned potential PET-MAD, 64 runs (164 atoms): 2,030 to 4,439 s each on 4 vCPUs (AMD EPYC, Intel Xeon).", "r²SCAN relaxation in our DFT code, 128 runs (164 atoms): 111 to 1,265 s each on 16 vCPUs (AMD EPYC, Intel Xeon).", "HSE06 single point in our DFT code, 4 runs (164 atoms): 467 to 897 s each on 16 vCPUs (AMD EPYC, Intel Xeon)."]}